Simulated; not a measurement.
{"formula": "Tb2Ni2Zn", "space_group": "Immm", "property": "surface energy and work function", "of": {"face": "(0 1 1)", "termination": "Tb, with Ni at 0.13 Å beneath it as cut"}, "method": {"name": "r²SCAN on a slab", "program": "our DFT code", "known_error": "In our r²SCAN tests, work functions were 0.2 eV too low on average and up to 0.7 (37 faces of 16 crystals), and five elements' mean surface energies within 21% of measurement; compounds' are untested."}, "notes": ["The slab has no spin, so any moment that Ni would take up at the face is left out.", "The surface stress is rough: in our test on one face of a metal, it went from 0.8 to 1.9 N/m with the mesh and the thickness.", "The slab is bare and stoichiometric. A learned potential (PET-OMat) chose its cut and starting positions, from which r²SCAN relaxed it. A reconstruction may have been missed, and no other thickness was tried.", "The remaining notes are on the crystal's structure and ground state.", "Tb is calculated as trivalent, with its 4f electrons held in the core, so their moment and levels are left out. Its PAW file is pslibrary's, regenerated with an added f projector that was set by agreement with VASP."], "caution": "The crystal's structure or ground state is in some doubt; see the notes after the results.", "structure": {"cell": {"a": 4.225, "b": 5.325, "c": 8.07}, "sites": [["Tb", "4i", 0, 0, 0.298], ["Ni", "4g", 0, 0.2677, 0], ["Zn", "2b", 0, 0.5, 0.5]], "relaxed_in": "r²SCAN", "starting_structure": "a calculated one from the Materials Project", "slab": {"atoms": 20, "thickness_A": 17.8, "surface_cell": {"a": 4.23, "b": 5.28, "gamma": 66.4}}}, "values": {"surface_energy_J_per_m2": 1.29, "work_function_eV": 2.92, "tensile_surface_stress_averaged_over_directions_N_per_m": 1.7, "outer_atoms_move_out_from_slab_middle_A": {"Tb": 0.06}}, "ground_state": {"method": "r²SCAN", "program": "our DFT code", "energy_above_hull_meV_per_atom": 0, "magnetic_order_without_4f_moments": "none"}, "notes_on_the_results": {"notes": ["The cut breaks 19.6 Tb–Ni (2.94 Å), 14.7 Tb–Tb (3.26 to 3.49 Å), 9.8 Tb–Zn (3.12 Å) and 4.9 Ni–Ni (2.47 Å) bonds per nm², for the two new faces together.", "Another cut of this face gives 1.34 J/m².", "The remaining notes are on the crystal's structure and ground state.", "Learned potentials relaxed some other structures of this formula and put them higher, and DFT didn't calculate them, so one may still be lower."]}, "run_times": {"this_property": ["The learned potential PET-OMat, first guess at the structure, which DFT may not use (5 atoms): 8 s on 4 vCPUs (Intel Xeon).", "The learned potential PET-OMat, screening and relaxations of candidate slabs, 4 runs (at most 112 atoms): from 29 s (1 face) to 1.7 min (12 faces) on 16 vCPUs, summing to 3.1 min.", "Our DFT code, r²SCAN relaxation in a fixed cell, 2 runs (20 atoms, cell with vacuum, 4 steps): 55 s (81 k-points) and 1.8 min (63 k-points) on 4 vCPUs.", "Our DFT code, r²SCAN relaxation in a fixed cell, 3 runs (cell with vacuum): from 53 s (40 atoms, 35 k-points, 4 steps) to 97 s (40 atoms, 28 k-points, 5 steps) on 16 vCPUs, summing to 3.4 min.", "Our DFT code, r²SCAN single point, 5 runs: from 58 s (5 atoms, 2,431 k-points) to 3.5 min (20 atoms, 169 k-points, cell with vacuum) on 4 vCPUs (Intel Xeon), summing to 11 min.", "Our DFT code, r²SCAN single point, 5 runs: from 57 s (20 atoms, 121 k-points, cell with vacuum) to 2.5 min (40 atoms, 66 k-points, cell with vacuum) on 16 vCPUs (Intel Xeon), summing to 7.3 min.", "Together these used 4.6 vCPU-hours.", "These runs were for 5 cuts of its faces together."]}}